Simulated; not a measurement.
{"formula": "ZnInGaO4", "crystal": "ordered InGaZnO4", "space_group": "R3m", "property": "how much a point defect lowers the lattice thermal conductivity", "of": {"defect": "P on O's site", "site": "3a (0, 0, 0.0973)", "charge": -1, "unpaired_electrons": 0, "guest's_distance_from_that_site_in_r²SCAN_Å": 0.45, "masses_amu": {"P": 31.0, "O": 16.0}, "1e20_per_cm3_as_percent_of_the_atoms": 0.12}, "series": ["Defects on O's site in ordered InGaZnO4, at a charge of −1, as scatterers of heat", "P on O's site in ordered InGaZnO4, at each charge, as a scatterer of heat", "P on O's site in different crystals, at a charge of −1, as a scatterer of heat"], "method": {"programs": "VASP 6.6.1 for the forces, phono3py 4.13 for three-phonon scattering and the Boltzmann equation, FourPhonon 1.3 for four-phonon scattering, and our own scripts for the sum over the three lowest branches, isotope scattering (by Tamura's formula), relaxations, force constants and T-matrix", "steps": ["The defect's spin and starting structure were taken from a separate search of ours in VASP, among several structures. By that search's energies in r²SCAN, set against HSE06's band edges, this is its stable charge for Fermi levels from 2.96 to 3.03 eV above the valence-band top, in a gap of 3.03 eV.", "It was relaxed in r²SCAN in supercells of 63 and 175 sites, and from r²SCAN's structure in HSE06 and in PBEsol in 63, each at that method's own lattice constants, in a uniform background charge. Its distances and stretching constants are given for the large supercell in r²SCAN, and for the small one in the other two.", "In each of those, force constants were calculated for the guest and its first neighbours, and for any far-moved or spin-bearing atoms and their neighbours, by moves of ±0.02 Å, with symmetry used for equivalent atoms. In r²SCAN's small supercell that was done for the nearest 24 atoms, out to about the second neighbours, and every method takes the outer ones' part from there. HSE06 and PBEsol take the change from the small supercell to the large one from r²SCAN. Further out, to about 9 Å, the change in the force constants comes from the defect's strain and the pure crystal's third-order constants.", "Each phonon's rate of scattering is the T-matrix's, which holds to all orders for one defect in an endless crystal (after Mingo and others, 2010). It's averaged over the defect's orientations, multiplied by the concentration, and added to the phonon's other rates. A rate that is given for a frequency is a weighted mean over the phonons within about 12% of it, each scaled to it as the fourth power (or within about 20% and as the square, for the pure crystal's). So near a sharp resonance it can be far from the rate at that very frequency. Mass and bonds interfere, so their separate parts don't add up to the whole. A resonance here is a frequency at which one scattering channel's phase shift rises through an odd multiple of π/2, where that channel scatters as strongly as it can. It may be sharp or very broad, and is counted only if the shift goes on by at least 0.1π before it falls back. The shifts are found with the crystal's spectrum smoothed over about 0.2% of its highest frequency, so a resonance that needs a sharper feature of that spectrum, such as a flat band's edge, isn't counted. In 200 tests on coarser grids of frequencies and wavevectors, 96% gave the same result within 3%. In the others the lowest resonance moved by up to 60%, or was found on only one grid.", "The pure crystal was relaxed in each method, at 0 K and with no thermal expansion. HSE06's was relaxed in r²SCAN with the hybrid's change in the forces and stress added, as found in a supercell of 63 atoms.", "Its harmonic force constants come from moving each atom by ±0.02 Å, in r²SCAN in a supercell of 224 atoms. HSE06's and PBEsol's are those, plus the method's own difference from r²SCAN in 63 atoms. Each supercell has one k-point, away from Γ, and a cutoff of 420 eV. The dipoles' long-range part has VASP's Born charges in PBEsol, and the electronic permittivity in r²SCAN from our DFT code. It's multiplied by 1.07 in HSE06 and 0.89 in PBEsol, as fitted to their distant force constants.", "Its third- and fourth-order constants were fitted to the forces in small, randomly shaken supercells, in r²SCAN and in PBEsol. HSE06 has no fit of its own. It takes r²SCAN's, with the third order multiplied by 0.97, the ratio of the two methods' cubic forces in one shaken supercell.", "The conductivity is the lattice's alone, with three-phonon, four-phonon and natural isotope scattering, and is a mean over directions unless one is named. Relaxation times were summed over a mesh of 4,761 wavevectors, except in the three lowest branches, which our own script summed over 6,000 distinct ones that crowd towards Γ. There the three- and four-phonon rates are interpolated, with the three-phonon ones near Γ calculated on meshes two and four times as fine. For longer waves than were calculated, both are taken to fall as the square of the frequency. What the full solution of the Boltzmann equation adds to the relaxation times' result was taken from a mesh of 729 wavevectors, and the tunnelling between branches was added."], "known_error": "This method missed our pass mark against measurements at 300 K. For 11 impurities that give few free carriers, r²SCAN's added thermal resistivity is typically off by a factor of 1.6, either way, where the mark was 1.5. The worst three are off by 2.5 to 3, and the conductivity itself typically by 22%. Of 21 pairs of their samples that differ clearly, 15 are in the right order. A twelfth impurity gave no result. No oxide is in that check. It's much worse for dopants that give free carriers. For five in Si, 3C-SiC and GaN, the measured added resistivity is typically four times r²SCAN's, and can be far more, probably because the carriers' own scattering is left out. So these values aren't those of a crystal with that many free carriers. The change in the force constants is cut off beyond the nearest atoms, in every method alike. Against r²SCAN's own forces for a frozen sound wave, on ten dopants, that put the bonds' part of the scattering off by about 10% in the middle of the acoustic band, and by a typical factor of 1.5 (2.7 at worst) at the lowest frequencies tested, either way. Against published calculations of 12 defects, r²SCAN's added resistivity is within 40% for nine. For three shallow dopants it's about two to four times smaller than theirs, which we haven't explained."}, "results": {"r²SCAN": {"mean_conductivity_at_300_K_without_free_carriers_W_per_m_K": {"pure": 24.6, "1e17 per cm³": 24.6, "1e18 per cm³": 24.4, "1e19 per cm³": 22.9, "1e20 per cm³": 17.1, "1e21 per cm³": 9.11}, "defects_per_cm3_that_lower_it_by": {"a tenth": 1.5e+19, "half": 3.8e+20}, "with_1e20_defects_per_cm3": {"fall_at_300_K_percent": 30, "added_thermal_resistivity_at_300_K_m_K_per_kW": 18, "conductivity_at_300_K_with_part_of_the_scattering_W_per_m_K": {"the change of mass alone": 24.5, "the change of the bonds alone": 17.3}, "other_conductivities_W_per_m_K": {"across c, at 300 K": {"pure": 27.8, "with_defects": 18.6}, "along c, at 300 K": {"pure": 18.2, "with_defects": 14.2}, "at 200 K": {"pure": 43.5, "with_defects": 26.3}, "at 400 K": {"pure": 17.2, "with_defects": 12.9}, "at 600 K": {"pure": 10.6, "with_defects": 8.65}, "with boundaries that limit free paths to 20 nm, at 300 K": {"pure": 5.76, "with_defects": 4.58}, "with boundaries that limit free paths to 100 nm, at 300 K": {"pure": 10.4, "with_defects": 7.13}, "with boundaries that limit free paths to 1000 nm, at 300 K": {"pure": 17.0, "with_defects": 10.8}}, "below_which_half_of_the_heat_is_carried_by_relaxation_times_at_300_K": {"frequency_THz": {"pure": 1.7}, "free_path_nm": {"pure": 180}}, "mean_scattering_rates_of_phonons_at_300_K_per_ns": {"0.5 THz": {"by_the_defects": 0.11, "by_their_mass_alone": 0.00027, "by_their_bonds_alone": 0.11, "in_the_pure_crystal": 1.8}, "1 THz": {"by_the_defects": 2.6, "by_their_mass_alone": 0.0043, "by_their_bonds_alone": 2.5, "in_the_pure_crystal": 8.0}, "1.5 THz": {"by_the_defects": 30, "by_their_mass_alone": 0.024, "by_their_bonds_alone": 27, "in_the_pure_crystal": 21}, "2 THz": {"by_the_defects": 200, "by_their_mass_alone": 0.056, "by_their_bonds_alone": 190, "in_the_pure_crystal": 37}, "3 THz": {"by_the_defects": 83, "by_their_mass_alone": 0.33, "by_their_bonds_alone": 84, "in_the_pure_crystal": 130}, "4 THz": {"by_the_defects": 77, "by_their_mass_alone": 1.2, "by_their_bonds_alone": 75, "in_the_pure_crystal": 170}}}, "lowest_resonance": {"frequency_THz": 2.0}, "the_guest's_neighbours": [{"to": "3 Ga", "distance_Å": 2.2, "stretching_constant_eV_per_Å2": 12.1}, {"to": "1 In", "distance_Å": 2.48, "stretching_constant_eV_per_Å2": 7.8}, {"to": "1 Zn", "distance_Å": 2.91, "stretching_constant_eV_per_Å2": -0.2}], "O's_neighbours_in_the_pure_crystal": [{"to": "3 Ga", "distance_Å": 1.92, "stretching_constant_eV_per_Å2": 7.7}, {"to": "1 Zn", "distance_Å": 2.52, "stretching_constant_eV_per_Å2": -0.7}], "principal_stiffnesses_against_moving_that_atom_alone_eV_per_Å2": {"P": [12.7, 22.1, 22.1], "O in the pure crystal": [6.8, 18.9, 18.9]}}, "HSE06": {"mean_conductivity_at_300_K_without_free_carriers_W_per_m_K": {"pure": 25.5, "1e17 per cm³": 25.5, "1e18 per cm³": 25.2, "1e19 per cm³": 23.3, "1e20 per cm³": 17.0, "1e21 per cm³": 8.66}, "defects_per_cm3_that_lower_it_by": {"a tenth": 1.2e+19, "half": 3e+20}, "with_1e20_defects_per_cm3": {"fall_at_300_K_percent": 33, "added_thermal_resistivity_at_300_K_m_K_per_kW": 20, "conductivity_at_300_K_with_part_of_the_scattering_W_per_m_K": {"the change of mass alone": 25.4, "the change of the bonds alone": 17.1}, "other_conductivities_W_per_m_K": {"across c, at 300 K": {"pure": 28.7, "with_defects": 18.4}, "along c, at 300 K": {"pure": 19.1, "with_defects": 14.1}, "at 200 K": {"pure": 44.8, "with_defects": 25.5}, "at 400 K": {"pure": 17.8, "with_defects": 12.8}, "at 600 K": {"pure": 11.0, "with_defects": 8.7}, "with boundaries that limit free paths to 20 nm, at 300 K": {"pure": 5.88, "with_defects": 4.66}, "with boundaries that limit free paths to 100 nm, at 300 K": {"pure": 10.7, "with_defects": 7.17}, "with boundaries that limit free paths to 1000 nm, at 300 K": {"pure": 17.4, "with_defects": 10.5}}, "below_which_half_of_the_heat_is_carried_by_relaxation_times_at_300_K": {"frequency_THz": {"pure": 1.7}, "free_path_nm": {"pure": 180}}, "mean_scattering_rates_of_phonons_at_300_K_per_ns": {"0.5 THz": {"by_the_defects": 0.17, "by_their_mass_alone": 0.00025, "by_their_bonds_alone": 0.17, "in_the_pure_crystal": 1.7}, "1 THz": {"by_the_defects": 4.4, "by_their_mass_alone": 0.004, "by_their_bonds_alone": 4.2, "in_the_pure_crystal": 8.2}, "1.5 THz": {"by_the_defects": 76, "by_their_mass_alone": 0.022, "by_their_bonds_alone": 68, "in_the_pure_crystal": 20}, "2 THz": {"by_the_defects": 170, "by_their_mass_alone": 0.051, "by_their_bonds_alone": 180, "in_the_pure_crystal": 35}, "3 THz": {"by_the_defects": 73, "by_their_mass_alone": 0.32, "by_their_bonds_alone": 74, "in_the_pure_crystal": 120}, "4 THz": {"by_the_defects": 80, "by_their_mass_alone": 0.93, "by_their_bonds_alone": 78, "in_the_pure_crystal": 170}}}, "lowest_resonance": {"frequency_THz": 1.8}, "the_guest's_neighbours": [{"to": "3 Ga"}, {"to": "1 In", "distance_Å": 2.47, "stretching_constant_eV_per_Å2": 8.1}, {"to": "1 Zn", "distance_Å": 2.93, "stretching_constant_eV_per_Å2": -0.2}], "O's_neighbours_in_the_pure_crystal": [{"to": "3 Ga", "distance_Å": 1.91, "stretching_constant_eV_per_Å2": 7.0}, {"to": "1 Zn", "distance_Å": 2.54, "stretching_constant_eV_per_Å2": -0.8}], "principal_stiffnesses_against_moving_that_atom_alone_eV_per_Å2": {"P": [13.8, 21.9, 22.0], "O in the pure crystal": [7.2, 18.5, 18.5]}}, "PBEsol": {"mean_conductivity_at_300_K_without_free_carriers_W_per_m_K": {"pure": 23.3, "1e17 per cm³": 23.3, "1e18 per cm³": 23.1, "1e19 per cm³": 21.6, "1e20 per cm³": 16.2, "1e21 per cm³": 8.58}, "defects_per_cm3_that_lower_it_by": {"a tenth": 1.5e+19, "half": 3.7e+20}, "with_1e20_defects_per_cm3": {"fall_at_300_K_percent": 31, "added_thermal_resistivity_at_300_K_m_K_per_kW": 19, "conductivity_at_300_K_with_part_of_the_scattering_W_per_m_K": {"the change of mass alone": 23.2, "the change of the bonds alone": 16.3}, "other_conductivities_W_per_m_K": {"across c, at 300 K": {"pure": 26.2, "with_defects": 17.5}, "along c, at 300 K": {"pure": 17.5, "with_defects": 13.5}, "at 200 K": {"pure": 41.0, "with_defects": 24.7}, "at 400 K": {"pure": 16.3, "with_defects": 12.2}, "at 600 K": {"pure": 10.2, "with_defects": 8.28}, "with boundaries that limit free paths to 20 nm, at 300 K": {"pure": 5.48, "with_defects": 4.34}, "with boundaries that limit free paths to 100 nm, at 300 K": {"pure": 9.81, "with_defects": 6.71}, "with boundaries that limit free paths to 1000 nm, at 300 K": {"pure": 16.0, "with_defects": 10.1}}, "below_which_half_of_the_heat_is_carried_by_relaxation_times_at_300_K": {"frequency_THz": {"pure": 1.6}, "free_path_nm": {"pure": 190}}, "mean_scattering_rates_of_phonons_at_300_K_per_ns": {"0.5 THz": {"by_the_defects": 0.13, "by_their_mass_alone": 0.00029, "by_their_bonds_alone": 0.13, "in_the_pure_crystal": 1.9}, "1 THz": {"by_the_defects": 3.1, "by_their_mass_alone": 0.0047, "by_their_bonds_alone": 3.0, "in_the_pure_crystal": 8.4}, "1.5 THz": {"by_the_defects": 36, "by_their_mass_alone": 0.026, "by_their_bonds_alone": 32, "in_the_pure_crystal": 22}, "2 THz": {"by_the_defects": 190, "by_their_mass_alone": 0.058, "by_their_bonds_alone": 180, "in_the_pure_crystal": 40}, "3 THz": {"by_the_defects": 85, "by_their_mass_alone": 0.23, "by_their_bonds_alone": 85, "in_the_pure_crystal": 120}, "4 THz": {"by_the_defects": 91, "by_their_mass_alone": 1.5, "by_their_bonds_alone": 89, "in_the_pure_crystal": 190}}}, "lowest_resonance": {"frequency_THz": 1.9}, "the_guest's_neighbours": [{"to": "3 Ga"}, {"to": "1 In", "distance_Å": 2.49, "stretching_constant_eV_per_Å2": 7.2}, {"to": "1 Zn", "distance_Å": 2.87, "stretching_constant_eV_per_Å2": -0.2}], "O's_neighbours_in_the_pure_crystal": [{"to": "3 Ga", "distance_Å": 1.91, "stretching_constant_eV_per_Å2": 6.9}, {"to": "1 Zn", "distance_Å": 2.52, "stretching_constant_eV_per_Å2": -0.7}], "principal_stiffnesses_against_moving_that_atom_alone_eV_per_Å2": {"P": [11.6, 20.7, 20.8], "O in the pure crystal": [6.0, 17.5, 17.5]}}}, "structure": {"host": {"cell_in_Å": {"r²SCAN": {"a": 3.317, "c": 25.809}, "HSE06": {"a": 3.313, "c": 25.837}, "PBEsol": {"a": 3.317, "c": 25.791}}, "sites_in_r²SCAN": [["Zn", "3a", 0.0, 0.0, -0.0004], ["In", "3a", 0.0, 0.0, 0.2153], ["Ga", "3a", 0.0, 0.0, 0.4313], ["O", "3a", 0.0, 0.0, 0.0973], ["O", "3a", 0.0, 0.0, 0.3548], ["O", "3a", 0.0, 0.0, 0.507], ["O", "3a", 0.0, 0.0, 0.9232]], "starting_structure": "a calculated one from the Materials Project"}, "the_guest's_place_in_r²SCAN_as_fractions_of_the_cell": [0.0, 0.0, 0.115], "nearby_atoms_in_r²SCAN_in_Å_from_the_guest_with_x_along_a_and_y_in_the_plane_of_a_and_b": [["P", 0.0, 0.0, 0.0], ["Ga", -1.87, -1.08, -0.44], ["Ga", 0.0, 2.16, -0.44], ["Ga", 1.87, -1.08, -0.44], ["In", 0.0, 0.0, 2.48], ["O", -2.01, -1.16, 1.53], ["O", 0.0, 2.32, 1.53], ["O", 2.01, -1.16, 1.53], ["Zn", 0.0, 0.0, -2.91], ["O", -1.71, -0.98, -2.44], ["O", 0.0, 1.97, -2.44], ["O", 1.71, -0.98, -2.44], ["O", 1.72, -2.98, -0.5], ["O", 1.72, 2.98, -0.5], ["O", -1.72, 2.98, -0.5], ["O", 3.44, 0.0, -0.5], ["O", -3.44, 0.0, -0.5], ["O", -1.72, -2.98, -0.5]]}, "notes": {"on all the methods": ["These values are for this defect alone, spread at random, with no clusters or precipitates. The higher concentrations may be far more than the crystal can dissolve.", "A charged defect comes with free carriers or with other defects that balance its charge, and their own scattering is left out, as is any heat that carriers conduct. For a shallow dopant, the free carriers can scatter more than the dopant does.", "The charge's pull on the ions is included only within the supercell. In 16 tests in r²SCAN, carrying it on to 11 Å by Coulomb's law typically raised the added resistivity by about 10% (from −4 to +21%), so it's probably a little low here, unless other charges screen that pull. The rates at the lowest frequencies typically rose by half, and at most nearly threefold, while some others fell. In 56 more tests it moved the lowest resonance by over 10% in about a tenth, and at most by a factor of two.", "In r²SCAN the defect has less symmetry in the small supercell than in the large one. So where HSE06 and PBEsol split neighbours or stiffnesses that are alike in r²SCAN, that's probably their small supercell's doing.", "Spin–orbit coupling is left out.", "In r²SCAN, the added resistivity at 1e20 per cm³ changes by 0.3% without the finest mesh of wavevectors, by relaxation times, and by 3.8% if the second neighbours' own force constants come from the strain alone.", "The real material's atoms are disordered, which scatters phonons strongly. This ordered model conducts much better, so a defect lowers its conductivity by a larger share.", "The pure crystal's own force constants and scattering rates were calculated once beforehand, in 1,491 core-hours, which the runs below leave out.", "VASP prints its BRMIX warning once in a charged cell's first, rough run, since that starts from neutral atoms' density. That one is harmless."]}, "run_times": ["r²SCAN relaxation in VASP (63 atoms): 1,501 s on 16 vCPUs (AMD EPYC).", "r²SCAN force constants in VASP, 3 runs (63 atoms): 3,112 to 3,433 s each on 16 vCPUs (AMD EPYC).", "the change in the force constants, and the supercell's stability, 4 runs: 1 to 3 s each on 4 vCPUs (AMD EPYC).", "r²SCAN relaxation in VASP, 2 runs (175 atoms): 930 to 2,738 s each on 32 vCPUs (AMD EPYC).", "r²SCAN force constants in VASP, 6 runs (175 atoms): 2,559 to 8,828 s each on 32 vCPUs (AMD EPYC, Intel Xeon).", "the change in the force constants, matched between the supercells, 3 runs: 2 s each on 4 vCPUs (AMD EPYC, Intel Xeon).", "the T-matrix, and the Boltzmann equation in phono3py, 3 runs: 191 to 302 s each on 16 vCPUs (AMD EPYC, Intel Xeon).", "the scattering's phase shifts, for any resonances, 3 runs: 65 to 100 s each on 16 vCPUs (AMD EPYC, Intel Xeon).", "HSE06 relaxation in VASP (63 atoms): 1,148 s on 16 vCPUs (AMD EPYC).", "HSE06 force constants in VASP, 10 runs (63 atoms): 1,456 to 3,024 s each on 16 vCPUs (AMD EPYC, Intel Xeon).", "PBEsol relaxation in VASP (63 atoms): 172 s on 16 vCPUs (Intel Xeon).", "PBEsol force constants in VASP (63 atoms): 1,355 s on 16 vCPUs (Intel Xeon)."]}